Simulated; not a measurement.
{"formula": "C20H17ClN2O4", "space_group": "P1", "property": "band gap under pressure", "method": {"name": "r²SCAN+rVV10, from cells of slightly less and more volume with the shape and atoms relaxed, at 0 K", "program": "dft", "known_error": "In our tests of r²SCAN on nine mostly stiff crystals without moments, the gap's dE/d ln V was on average 1.0 eV from the measured one and its dE/dP 7 meV per GPa, though a soft crystal's error per GPa can be many times that."}, "notes": ["Its molecules, chains or layers are only weakly bound to one another, so the modulus, and any slope per GPa, is rough.", "The remaining notes are on the crystal's structure and ground state.", "In a crystal of molecules, the gap in r²SCAN+rVV10 was typically 35 to 45% narrower than by G₀W₀ in our tests."], "caution": "Some of these results are doubtful; see the notes after them.", "structure": {"cell": {"a": 5.442, "b": 8.933, "c": 9.287, "alpha": 70.06, "beta": 81.19, "gamma": 84.18}, "sites": [["C", "1a", 0, 0, 0], ["C", "1a", 0.0327, 0.3473, 0.5926], ["C", "1a", 0.1155, 0.0985, 0.1924], ["C", "1a", 0.1469, 0.0954, 0.0406], ["C", "1a", 0.2751, 0.445, 0.9745], ["C", "1a", 0.278, 0.5937, 0.1562], ["C", "1a", 0.3416, 0.183, 0.9273], ["C", "1a", 0.3708, 0.6235, 0.2743], ["C", "1a", 0.3881, 0.4728, 0.1007], ["C", "1a", 0.5767, 0.5333, 0.3373], ["C", "1a", 0.5925, 0.3823, 0.1641], ["C", "1a", 0.623, 0.3625, 0.8008], ["C", "1a", 0.669, 0.2328, 0.7465], ["C", "1a", 0.687, 0.4133, 0.2816], ["C", "1a", 0.7781, 0.4896, 0.7501], ["C", "1a", 0.7802, 0.9207, 0.2578], ["C", "1a", 0.8155, 0.9147, 0.1083], ["C", "1a", 0.8745, 0.2224, 0.6411], ["C", "1a", 0.933, 0.0105, 0.3001], ["C", "1a", 0.9845, 0.4788, 0.645], ["H", "1a", 0.0288, 0.9933, 0.8844], ["H", "1a", 0.1122, 0.5743, 0.6032], ["H", "1a", 0.086, 0.4053, 0.0156], ["H", "1a", 0.1982, 0.3429, 0.5124], ["H", "1a", 0.1186, 0.6641, 0.1065], ["H", "1a", 0.2377, 0.1651, 0.2271], ["H", "1a", 0.2619, 0.5566, 0.8783], ["H", "1a", 0.2824, 0.7169, 0.3175], ["H", "1a", 0.4764, 0.0156, 0.8166], ["H", "1a", 0.6497, 0.5563, 0.4296], ["H", "1a", 0.6779, 0.2866, 0.1233], ["H", "1a", 0.6366, 0.8545, 0.3429], ["H", "1a", 0.7005, 0.8415, 0.0764], ["H", "1a", 0.7413, 0.5918, 0.7892], ["H", "1a", 0.8468, 0.3426, 0.3301], ["H", "1a", 0.9124, 0.1195, 0.6036], ["H", "1a", 0.9096, 0.0102, 0.4181], ["O", "1a", 0.0573, 0.8456, 0.6986], ["O", "1a", 0.3666, 0.0229, 0.5437], ["O", "1a", 0.4186, 0.7465, 0.5763], ["O", "1a", 0.4484, 0.8355, 0.7853], ["N", "1a", 0.414, 0.3286, 0.9111], ["N", "1a", 0.4892, 0.1261, 0.8265], ["Cl", "1a", 0.3216, 0.8635, 0.6489]], "relaxed_in": "r²SCAN+rVV10", "starting_structure": "a measured one from the Crystallography Open Database"}, "values": {"gap_slope_with_pressure_meV_per_GPa": -34.2, "gap_slope_with_log_volume_eV": 0.46, "least_direct_gap_slope_with_log_volume_eV": null, "hydrostatic_bulk_modulus_GPa": 13.6}, "ground_state": {"method": "r²SCAN+rVV10", "program": "dft", "energy_above_hull_meV_per_atom": 385, "band_gap_eV": 3.44, "magnetic_order": "none"}, "notes_on_the_results": {"notes": ["With 2% less and more volume (steps of 0.02 in ln V), and the shape and atoms relaxed, the pressure changes by +0.29 and −0.25 GPa, which is a bulk modulus of 13.6 GPa. Each 1% of volume changes a by 0.55%, b by 0.10% and c by 0.26%, and the angles too.", "The r²SCAN+rVV10 gap changes by −9 meV when squeezed and by +10 meV when stretched, so dE/d ln V is 0.46 eV and dE/dP is −34.2 meV per GPa.", "The least direct gap changes by −28 meV when squeezed and by +8 meV when stretched. Those make no single slope. The squeezed side alone gives a dE/d ln V of 1.42 eV and the stretched side 0.42, and neither counts as a result.", "A slope of under 1 eV in the volume is within the method's error, so even its sign is unsure.", "The remaining notes are on the crystal's structure and ground state.", "Its volume ends 8% smaller than in the measured structure from which it began. The calculation leaves out thermal and zero-point expansion."]}, "run_times": {"this_property": ["r²SCAN+rVV10 relaxation in a fixed cell, 11 runs (44 atoms, 112 k-points): from 40 s (2 steps) to 5.2 min (9 steps) on 16 vCPUs, summing to 27 min.", "r²SCAN+rVV10 single point with band energies, 3 runs (44 atoms): from 37 s (24 k-points, bands at 50 k-points) to 49 s (30 k-points, bands at 78 k-points) on 16 vCPUs (Intel Xeon), summing to 2.2 min.", "Together these used 7.9 vCPU-hours."]}}